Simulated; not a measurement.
{"formula": "Mg2InTaO6", "space_group": "R3", "property": "relaxed structure and formation energy", "method": {"name": "r²SCAN", "program": "dft", "known_error": "On oxides and halides in our tests, it missed measured formation enthalpies by 0.07 eV per atom and volumes by 1% on average. Its competing phases and elements may have used any of our builds. Put on one zero, their energies agreed within 0.13 meV per atom in nine of ten, but about one magnetic run in fifty ended in another state."}, "notes": ["A learned potential took the relaxation's first steps, and DFT finished it. No distortion of lower symmetry was looked for, except any that an order of spins or orbitals brings, so the crystal may be unstable against one.", "The values with spin–orbit coupling rest on a further run, with no atom moved. All the others leave it out.", "The hull is built from a list of measured and predicted phases of these elements, in the same method. Most of those were relaxed by a learned potential and then loosely by DFT, which in a few left the potential's cell as it was.", "In our tests the cohesive energies of 22 transition metals missed by 0.4 eV per atom on average, and a compound carries its elements' errors in proportion.", "A label such as Mg1 counts that element's sites, in the structure's order.", "Our list of phases has no other structure of this formula, so none was compared.", "In a wide-gap oxide of Ti, V, Nb, Ta, Mo or W, the gap in r²SCAN is typically 0 to 15% below the measured edge of absorption, by our tests."], "values": {"formation_energy_eV_per_atom": -2.765, "energy_above_hull_meV_per_atom": 21, "cohesive_energy_eV_per_atom": 5.85, "band_gap_eV": 4.46, "gap_is_direct": false, "least_direct_gap_eV": 4.54, "density_g_per_cm3": 6.53, "volume_Å3_per_atom": 11.2, "magnetic_order": "none", "formation_energy_with_spin_orbit_eV_per_atom": -2.763, "band_gap_with_spin_orbit_eV": 4.42, "least_direct_gap_with_spin_orbit_eV": 4.52, "dimensions_of_bonding": 3, "is_polar": true, "nearest_neighbours_Å": {"Ta–O": 1.94, "Mg–O": 2.01, "In–O": 2.09}, "neighbours": {"Mg1": "6 O (3 at 2.01 and 3 at 2.21 Å) [MgO₆ octahedron, angles 80 to 105°]", "Mg2": "6 O (3 at 2.07 and 3 at 2.16 Å) [MgO₆ octahedron, angles 75 to 103°]", "In": "6 O (3 at 2.09 and 3 at 2.27 Å) [InO₆ octahedron, angles 78 to 104°]", "Ta": "6 O (3 at 1.94 and 3 at 2.06 Å) [TaO₆ octahedron, angles 79 to 101°]", "O1": "2 Mg at 2.01 and 2.16 Å, 1 Ta at 2.06 Å and 1 In at 2.09 Å", "O2": "1 Ta at 1.94 Å, 2 Mg at 2.07 and 2.21 Å and 1 In at 2.27 Å"}, "shortest_distances_of_other_pairs_Å": {"Mg–Ta": 2.92, "Mg–In": 3.02, "In–Ta": 3.78, "Mg–Mg": 3.83}, "lowest_mixture_of_other_formulas": [{"formula": "Mg4Ta2O9", "space_group": "P-3c1", "share_of_atoms": 0.75, "formation_energy_eV_per_atom": -3.098, "structure_is_from": "the Materials Project"}, {"formula": "In2O3", "space_group": "Ia-3", "share_of_atoms": 0.25, "formation_energy_eV_per_atom": -1.851, "structure_is_from": "the Materials Project"}], "energy_above_that_mixture_meV_per_atom": 21}, "structure": {"cell": {"a": 5.241, "c": 14.131}, "sites": [["Mg", "3a", 0, 0, 0], ["Mg", "3a", 0, 0, 0.5003], ["In", "3a", 0, 0, 0.2135], ["Ta", "3a", 0, 0, 0.7071], ["O", "9b", 0.009, 0.7143, 0.6087], ["O", "9b", 0.0275, 0.3421, 0.7699]], "relaxed_in": "r²SCAN", "before_relaxation": {"source": "a calculated one, made by putting other elements into a structure from the Materials Project or the Crystallography Open Database and relaxing it with the learned potential PET-OMat", "space_group": "R3", "cell": {"a": 5.305, "c": 14.275}, "sites": [["Mg", "3a", 0, 0, 0], ["Mg", "3a", 0, 0, 0.5], ["In", "3a", 0, 0, 0.2144], ["Ta", "3a", 0, 0, 0.7073], ["O", "9b", 0.0086, 0.7147, 0.6094], ["O", "9b", 0.0269, 0.3401, 0.7703]]}}, "notes_on_the_results": {"notes": ["Through its 6 O, Mg1 shares a face with 1 In, edges with 3 Ta, and corners with 6 Mg (Mg–O–Mg 127 to 133°) and 3 In. Through its 6 O, Mg2 shares a face with 1 Ta, edges with 3 In, and corners with 6 Mg (Mg–O–Mg 127 to 133°) and 3 Ta. Through its 6 O, In shares a face with 1 Mg, edges with 3 Mg, and corners with 3 Mg and 6 Ta. Through its 6 O, Ta shares a face with 1 Mg, edges with 3 Mg, and corners with 3 Mg and 6 In.", "The formation energy is relative to hcp Mg, tetragonal In, bcc Ta and O₂ molecules.", "No moments survive from a start with parallel spins.", "The band gap is indirect, from a point near k = (0, 0, 0.81) to the zone-boundary point k = (0, 0.5, 1). The least direct gap lies at the zone-boundary point k = (0, 0.5, 1). Here k is in the reciprocal axes of the conventional cell."]}, "run_times": {"relaxation_and_ground_state": ["The learned potential PET-MAD, first guess at the structure, which DFT may not use (10 atoms): 10 s on 4 vCPUs (Intel Xeon).", "r²SCAN single point, 3 runs (10 atoms): from 6 s (4×4×4 k-mesh) to 18 s (98 k-points, spin-polarised) on 4 vCPUs, summing to 39 s.", "r²SCAN relaxation (10 atoms, 98 k-points, 5 steps): 6 s on 4 vCPUs (AMD EPYC 9R45).", "r²SCAN single point with band energies, 2 runs (10 atoms, 98 k-points): 7 s (bands at 14 k-points) and 15 s (bands at 92 k-points) on 4 vCPUs (AMD EPYC).", "r²SCAN+SOC single point with band energies (10 atoms, 4×4×4 k-mesh, bands at 11 k-points): 20 s on 4 vCPUs (AMD EPYC).", "Together these used 6.5 vCPU-minutes."]}}